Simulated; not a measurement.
{"formula": "Cu2ZnSi", "space_group": "R-3m", "property": "electric field gradients and quadrupole couplings", "method": {"name": "r²SCAN", "program": "dft", "known_error": "In our tests on 74 crystals, 83 quadrupole couplings of various elements lay typically 10% from the measured ones, and within 25% four times in five, though small ones can be far off."}, "notes": ["The gradients are for atoms at rest. Vzz is the tensor's principal value of largest size. A coupling is the size of eQVzz/h, for the isotope's tabulated quadrupole moment Q (Stone, IAEA, INDC(NDS)-0833, 2021)."], "caution": "Some of these results are doubtful; see the notes after them.", "values": {"sites": {"Cu": {"Vzz_1e21_V_per_m2": 0.11, "asymmetry": 0.0, "Vzz_axis": "along c", "isotope": "63Cu", "quadrupole_coupling_size_MHz": 0.606, "highest_NQR_line_MHz": 0.303}, "Zn": {"Vzz_1e21_V_per_m2": -2.6, "asymmetry": 0.0, "isotope": "67Zn", "quadrupole_coupling_size_MHz": 7.68, "highest_NQR_line_MHz": 2.3}, "Si": {"Vzz_1e21_V_per_m2": -3.37, "asymmetry": 0.0}}}, "structure": {"cell": {"a": 2.664, "c": 24.227}, "sites": [["Cu", "6c", 0, 0, 0.247], ["Zn", "3a", 0, 0, 0], ["Si", "3b", 0, 0, 0.5]], "relaxed_in": "r²SCAN", "starting_structure": "a calculated one from the Alexandria database"}, "ground_state": {"method": "r²SCAN", "program": "dft", "energy_above_hull_meV_per_atom": 124, "magnetic_order": "none"}, "notes_on_the_results": {"notes": ["At Cu, a coarser mesh of k-points changes the gradient by 13%.", "By Löwdin's projections, Cu's d orbitals hold 9.75 electrons, and dxy + dx²−y² − (dxz + dyz)/2 − dz² is +0.04, with z along the axis of Vzz. These counts move charge from anions to cations, so they compare only between sites with like neighbours, and to about 0.03 electron. A positive imbalance makes Vzz more positive, but uneven p orbitals, which aren't counted, often outweigh it.", "At Zn and Si, a coarser mesh of k-points may change the gradient by up to a quarter, or by 0.04 × 10²¹ V/m² where it is small."]}, "run_times": {"this_property": ["r²SCAN single point with electric field gradients (4 atoms, 21,296 k-points): 17 s on 16 vCPUs (AMD EPYC).", "r²SCAN single point with electric field gradients (4 atoms, 8,192 k-points): 24 s on 4 vCPUs (AMD EPYC).", "r²SCAN single point (4 atoms, 5,292 k-points): 18 s on 4 vCPUs (AMD EPYC).", "Together these used 7.3 vCPU-minutes."]}}